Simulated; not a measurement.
{"subject": "Diffusion of one Mg adatom on Ru(0001), with a full layer of H in fcc hollows", "series": ["Adatoms on Ru(0001), with a full layer of H in fcc hollows, in which the adatom changes"], "substrate": "The cell has Ru₆₄H₁₆ and one adatom, in 10.79 × 10.79 Å at 120°, and is 22.9 Å high. The slab was cut from the bulk crystal, with 4 atomic layers. The lowest 2 are held at the bulk's places. Its lattice constants are r²SCAN+rVV10's. The clean slab was relaxed in each semilocal method, also from one random shake, which found nothing lower by over 0.02 eV.", "method": {"r²SCAN+rVV10": "Plane-wave PAW in the DFT code, with a cutoff of 510 eV (the middle of a smooth one), 3 × 3 k-points centred on Γ, Gaussian smearing of 0.15 eV extrapolated to zero, and a dipole correction. Sites and saddles were run without spin, unless a test of each found a lower magnetic state. Each site and saddle is converged to 0.03 eV/Å on DFT's own forces, and each saddle's DFT curvature along its path is negative or nearly zero, unless a doubt says otherwise. Forces had an SCF tolerance of 1e-6 eV an atom, which is looser than the default. Each energy had the default, and the program's search for lower electronic states.", "rev-vdW-DF2": "Converged in the same way in the same cell, with a cutoff of 510 eV. Its points began at r²SCAN+rVV10's, and it had no search of its own for other sites or paths.", "RPBE": "Converged in the same way in the same cell, with a cutoff of 510 eV. r²SCAN+rVV10's points didn't give its barriers, so it had a search of its own, from those paths.", "search": "The learned potential PET-MAD-S v1.6.0, corrected to this case's 13 r²SCAN+rVV10 points, proposed the structures. From 6 unlike places it found 2 sites and traced 2 paths between sites. Exchange with the surface's atoms isn't covered. Every energy here is DFT's, but which sites a saddle joins, and the stability of each point in other directions, rest on that corrected potential. Two uncorrected potentials also relaxed starts on and between the surface's caps, and gave no new low site.", "left_out": "The energies have no zero-point or thermal part, and no spin–orbit coupling. The cell is neutral, and the surface has no defects but those named."}, "known_errors": ["Against 87 measured barriers on flat faces, mostly of metals, r²SCAN+rVV10's median error is 26% (0.08 eV), more often too high than too low, which misses our mark of 20%. Between cases that share an adatom or a substrate and differ by over 0.1 eV, it has the right order in 169 of 186 pairs, with a mean error of 47% of the mean difference. The measurements have errors too, and those of different laboratories sometimes differ severalfold. Only 9 of them aren't on metals (Ge(001), Si(001), TiO2(110), graphene), and there the median error is 31% (0.09 eV), or 26% in PBEsol.", "Against 26 measured adsorption energies of metal atoms, nearly all on metals, r²SCAN+rVV10's median error is 26% (0.53 eV; always guessing the measured median gives 15%), and it binds too strongly in 21. That misses our mark of 10%.", "A harder search from other starts, begun on another potential, was made for 19 random cases of this sort (4 slower ones, on the less symmetric faces above all, had not ended, and may do worse). It changed 1 of 18 barriers by over 0.03 eV (+0.12 eV), and 3 more had a value in only one of the searches. Rearranged structures are only met by chance, and it met one over 0.1 eV below the usual search's lowest in 4 of those cases. In one its lowest site was 0.1 eV (3%) lower.", "Thicker or wider slabs of this sort weren't tried with an adatom."], "meanings": "An adsorption energy is from the clean slab and the free atom, and is negative where the atom binds. A barrier for hopping is the highest saddle on the lowest route that was found from the adatom's lowest site to a copy of it, less that site's energy. A structure counts as rearranged, and not as a site, if an atom of the slab has left its place, or if the adatom lies over 2 Å below where it would touch the slab from above (by covalent radii). Hydrogen isn't counted in that height, and at a site the hydrogens may have turned, and one may have left its atom, by up to 4.2 Å.", "doubts": ["Some of these results are doubtful; see the notes after them."], "energies_eV": {"barrier for hopping, in the easiest direction": {"r²SCAN+rVV10": 0.468, "rev-vdW-DF2": 0.456, "RPBE": 0.299}, "adsorption energy": {"r²SCAN+rVV10": -1.631, "rev-vdW-DF2": -1.291, "RPBE": -0.893}}, "agreement_between_methods": ["The barrier for hopping spans 0.169 eV among these 3 methods, or 41% of their mean size.", "The adsorption energy spans 0.738 eV among these 3 methods, or 58% of their mean size.", "They agree on the sign of each energy that more than one of them gives."], "rates_per_second": {"about": "At 25, 100, 250 and 400 °C, for crossing one copy of that saddle from the site that its barrier counts from, by transition-state theory with no tunnelling or recrossing. Every method takes r²SCAN+rVV10's prefactors, which treat the adatom alone, on a held slab, as a quantum harmonic oscillator. The prefactors haven't been checked against measurements, and an error of 0.1 eV in a barrier changes a rate 49-fold at 25 °C and 5.6-fold at 400 °C.", "hopping, in the easiest direction": {"prefactor": "9.2e12, 9.0e12, 8.9e12, 8.9e12 (from vibrations of 5.3, 5.3 and 6.7 THz at the site, and 2.8 and 7.7 THz across the saddle)", "r²SCAN+rVV10": "1.1e5, 4.3e6, 2.8e8, 2.8e9", "rev-vdW-DF2": "1.8e5, 6.3e6, 3.6e8, 3.4e9", "RPBE": "8.1e7, 8.3e8, 1.2e10, 5.1e10", "fastest_over_slowest": "7.2e2, 1.9e2, 42, 18"}}, "routes_in_r²SCAN+rVV10": {"barrier for hopping, in the easiest direction": "Routes of this height span the whole plane. On the corrected potential one of them has 2 moves, of 1.5 and 1.6 Å, and advances by (2.7, 0.0) Å."}, "sites_and_saddles_in_r²SCAN+rVV10": {"lowest site": {"nearest_neighbours_A": "3 H at 2.01, 3 Ru at 2.70", "height_over_the_clean_slab's_outermost_atom_A": 1.17, "most_displaced_atom_of_the_slab": "H, by 0.07 Å", "adatom's_Bader_charge_e": 1.35, "adatom's_Hirshfeld_moment_muB": 0.19, "cell's_moment_muB": 0.19, "change_in_the_work_function_eV": -1.11, "atoms_around_the_adatom_A": "Mg 0.00 0.00 0.00; H 1.41 0.82 -1.18; H -1.41 0.81 -1.18; H 0.00 -1.63 -1.18; Ru 1.39 -0.80 -2.17; Ru -1.39 -0.80 -2.17; Ru 0.00 1.61 -2.17; H 0.00 3.10 -1.12; H -2.69 -1.55 -1.12; H 2.69 -1.55 -1.12; Ru 2.73 1.57 -2.22; Ru -2.73 1.57 -2.22; Ru 0.00 -3.15 -2.22"}, "saddle of the hop": {"energy_over_the_lowest_site_eV": 0.468, "nearest_neighbours_A": "1 H at 1.86, 2 Ru at 2.71, 2 H at 2.75, 1 Ru at 2.91", "height_over_the_clean_slab's_outermost_atom_A": 1.19, "most_displaced_atom_of_the_slab": "H, by 0.66 Å", "adatom's_Bader_charge_e": 1.22, "adatom's_Hirshfeld_moment_muB": 0.25, "cell's_moment_muB": 0.44, "change_in_the_work_function_eV": -0.99, "adatom's_rough_share_of_the_motion_along_the_path": 0.9, "atoms_around_the_adatom_A": "Mg 0.00 0.00 0.00; H -0.20 0.11 -1.85; Ru 1.25 0.95 -2.20; Ru -0.20 -1.56 -2.20; H 2.50 0.14 -1.15; H 1.13 -2.23 -1.15; Ru -1.64 0.95 -2.20; H 1.17 2.44 -1.15; H -1.53 -2.23 -1.15; H -1.56 2.44 -1.15; H -2.90 0.13 -1.15; Ru 2.52 -1.46 -2.21; Ru -0.20 3.24 -2.22; Ru -2.91 -1.45 -2.22"}}, "in_the_other_searches": {"RPBE": {"lowest site": {"nearest_neighbours_A": "3 H at 2.06, 3 Ru at 2.77", "size_of_the_adatom's_moment_muB": 0.18}, "saddle of the easiest hop": {"nearest_neighbours_A": "1 H at 2.27, 1 H at 2.28, 1 H at 2.30, 1 Ru at 2.66", "size_of_the_adatom's_moment_muB": 0.59}}}, "clean_surface": {"work_function_eV": {"r²SCAN+rVV10": 5.06, "rev-vdW-DF2": 5.17, "RPBE": 4.83}, "top_layer's_d_band_centre_from_the_Fermi_level_eV": {"r²SCAN+rVV10": {"Ru": -1.83}}}, "free_atom": {"moment_muB": {"r²SCAN+rVV10": 0.0, "rev-vdW-DF2": 0.0, "RPBE": 0.0}}, "notes_on_the_results": {"doubts": ["The separate search in RPBE gave a lower barrier for hopping in the easiest direction. Its saddle isn't quite r²SCAN+rVV10's, so the difference may be a missed path's, and not the functional's."]}, "run_times": ["r²SCAN+rVV10 relaxation of a clean slab (80 atoms): 441 s on 16 vCPUs (AMD EPYC).", "search for sites and paths on the learned potential PET-MAD-S v1.6.0 (81 atoms): 68 s on 8 vCPUs (Intel Xeon).", "r²SCAN+rVV10 single points that steer the search in the DFT code, 3 runs (81 atoms): 14 to 24 s each on one H100.", "search for sites and paths on the learned potential PET-MAD-S v1.6.0, corrected to the DFT points so far, 7 runs (81 atoms): 88 to 204 s each on 8 vCPUs (AMD EPYC, Intel Xeon).", "r²SCAN+rVV10 points that settle a minimum, and its search for lower states, in the DFT code, 2 runs (81 atoms): 68 to 86 s each on one H100.", "r²SCAN+rVV10 points that settle a saddle, and its search for lower states, in the DFT code (81 atoms): 96 s on one H100.", "search for sites between the caps, on the learned potential PET-MAD-S v1.6.0 (81 atoms): 49 s on 16 vCPUs (Intel Xeon).", "search for sites between the caps, on the learned potential PET-OMat-S v1.0.0 (81 atoms): 47 s on 16 vCPUs (AMD EPYC).", "r²SCAN+rVV10 single point of a clean slab, with the search for lower states, in the DFT code (80 atoms): 426 s on 16 vCPUs (AMD EPYC).", "r²SCAN+rVV10 states of a free atom in the DFT code (1 atoms): 47 s on 8 vCPUs (AMD EPYC).", "r²SCAN+rVV10 single points for the adatom's vibrations in the DFT code, 2 runs (81 atoms): 37 to 41 s each on one H100.", "rev-vdW-DF2 relaxation of a clean slab, 2 runs (80 atoms): 35 to 281 s each on 16 vCPUs (AMD EPYC).", "rev-vdW-DF2 single point of a clean slab, with the search for lower states, in the DFT code (80 atoms): 289 s on 16 vCPUs (AMD EPYC).", "rev-vdW-DF2 states of a free atom in the DFT code (1 atoms): 17 s on 8 vCPUs (AMD EPYC).", "rev-vdW-DF2 points that settle a minimum, and its search for lower states, in the DFT code (81 atoms): 44 s on one H100.", "rev-vdW-DF2 points that settle a saddle, and its search for lower states, in the DFT code (81 atoms): 61 s on one H100.", "RPBE relaxation of a clean slab, 2 runs (80 atoms): 30 to 266 s each on 16 vCPUs (AMD EPYC).", "RPBE single point of a clean slab, with the search for lower states, in the DFT code (80 atoms): 233 s on 16 vCPUs (AMD EPYC).", "RPBE states of a free atom in the DFT code (1 atoms): 10 s on 8 vCPUs (AMD EPYC).", "RPBE points that settle a minimum, and its search for lower states, in the DFT code (81 atoms): 48 s on one H100.", "RPBE points that settle a saddle, and its search for lower states, in the DFT code, 2 runs (81 atoms): 38 to 82 s each on one H100.", "RPBE single points that steer the search in the DFT code (81 atoms): 18 s on one H100."]}